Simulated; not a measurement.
{"formula": "Y6Co2Al", "space_group": "Immm", "property": "plasma frequency and Fermi velocity", "method": {"name": "r²SCAN", "program": "The DFT code and BoltzTraP2 26.3.1", "known_error": "In our tests on 28 metals, its plasma frequencies missed the measured ones by 13% in the median and were mostly too high, most of all in the magnets Fe and FeSn, at 1.7 and 2.6 times the measured."}, "notes": ["BoltzTraP2 interpolated the bands from 591 irreducible k-points. The sums over the Fermi surface are at 300 K, without spin–orbit coupling. The plasma frequency is Drude's, unscreened. All electrons are taken to have one mean free path λ, which isn't calculated. Correlations that make electrons heavier are left out.", "These are the figures of the magnetic order that is given, and can change much with that order.", "The remaining notes are on the crystal's structure and ground state.", "r²SCAN puts the magnetic metals Cr, Fe and Co too low in energy beside many of their compounds, so one that has been made can seem unstable, most of all where that element is among its competing phases.", "r²SCAN can give a metal moments that are too large, or that the real one lacks, and can choose the wrong order."], "caution": "The crystal's structure or ground state is in some doubt; see the notes after the results.", "structure": {"cell": {"a": 9.478, "b": 9.608, "c": 9.955}, "sites": [["Y", "8l", 0, 0.293, 0.2289], ["Y", "8m", 0.202, 0, 0.1823], ["Y", "8n", 0.2861, 0.3156, 0], ["Co", "4g", 0, 0.1173, 0], ["Co", "4i", 0, 0, 0.3916], ["Al", "2b", 0, 0.5, 0.5], ["Al", "2d", 0.5, 0, 0.5]], "relaxed_in": "r²SCAN", "starting_structure": "a calculated one from the Open Quantum Materials Database"}, "values": {"plasma_frequency_eV": 1.55, "rms_fermi_velocity_1e5_m_per_s": 1.8, "resistivity_times_mean_free_path_1e-16_ohm_m2": 40.4, "lowest_plasma_frequency_eV": 1.26, "highest_plasma_frequency_eV": 1.81, "resistivity_times_mean_free_path_along_best_axis_1e-16_ohm_m2": 31.8, "resistivity_times_mean_free_path_along_worst_axis_1e-16_ohm_m2": 57.0, "spin_polarisation_of_current_percent": 21}, "ground_state": {"method": "r²SCAN", "program": "dft", "energy_above_hull_meV_per_atom": 6, "magnetic_order": "ferrimagnetic", "kind_of_order_is_decided_in_this_method": false}, "notes_on_the_results": {"notes": ["The plasma frequency is 1.81 eV along a, 1.54 along c and 1.26 along b, with a root mean square of 1.55.", "The resistivity times λ is 31.8 × 10⁻¹⁶ Ω m² along a, 39.5 along c and 57.0 along b, with a harmonic mean of 40.4.", "The mean plasma frequency is 1.21 eV for the majority spin and 0.97 eV for the minority spin, which add in squares. In these sums the two spins have 0.33 and 0.38 states per eV and atom, with root-mean-square velocities of 2.07 and 1.54 × 10⁵ m/s. With one relaxation time, the current's spin polarisation is 21%, in favour of the majority spin.", "The remaining notes are on the crystal's structure and ground state.", "The magnetic order is undecided, since the lowest states are too close to rank with confidence."]}, "run_times": {"this_property": ["r²SCAN single point with band energies, 8 runs (18 atoms, 6×6×6 k-mesh, spin-polarised): from 50 s (bands at 38 k-points) to 2.3 min (bands at 320 k-points) on 16 vCPUs (AMD EPYC), summing to 12 min.", "BoltzTraP2, band interpolation and Boltzmann transport, 4 runs (18 atoms): from 4 s (20 bands, 89 irreducible k-points) to 9 s (20 bands, 591 irreducible k-points) on 4 vCPUs (AMD EPYC), summing to 23 s.", "Together these used 3.3 vCPU-hours."]}}